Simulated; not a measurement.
{"formula": "TaVCrRu", "space_group": "P4mm", "property": "Bader charges", "method": {"name": "r²SCAN, with Bader's analysis of the density", "program": "our DFT code", "known_error": "In our tests on over 100 crystals, our DFT code's and VASP's mean charges of an element differed by 0.01 e in the median, and by about 0.3 e at most, in perchlorates, where our DFT code's match a calculation with all the electrons."}, "notes": ["A Bader charge is not an oxidation state: in a salt it's usually smaller, and in an alloy it also counts how the atoms share the space.", "Our own script averages the atoms' charges, and gives any maximum of the density on a bond between two like atoms of a non-metal or metalloid to those atoms.", "Electrons between the atoms, as in an electride, count as an atom's unless the density has a maximum there.", "The values leave out spin–orbit coupling.", "The remaining notes are on the crystal's structure and ground state.", "r²SCAN puts the magnetic metals Cr, Fe and Co too low in energy beside many of their compounds, so one that has been made can seem unstable, most of all where that element is among its competing phases."], "values": {"mean_charges_e": {"Ta": 0.74, "V": 0.82, "Cr": -0.3, "Ru": -1.26}, "mean_basin_volumes_Å3": {"Ta": 14.3, "V": 10.5, "Cr": 13.0, "Ru": 18.1}}, "structure": {"cell": {"a": 3.027, "c": 6.096}, "sites": [["Ta", "1a", 0, 0, 0], ["V", "1a", 0, 0, 0.4791], ["Cr", "1b", 0.5, 0.5, 0.2542], ["Ru", "1b", 0.5, 0.5, 0.731]], "relaxed_in": "r²SCAN", "starting_structure": "a calculated one from the Alexandria database"}, "ground_state": {"method": "r²SCAN", "program": "our DFT code", "energy_above_hull_meV_per_atom": 54, "magnetic_order": "none"}, "run_times": {"this_property": ["Our DFT code, r²SCAN single point with Bader charges (4 atoms, 3,872 k-points): 36 s on 4 vCPUs (AMD EPYC)."]}}